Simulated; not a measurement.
{"formula": "CuMgGe2O6", "space_group": "C2/c", "property": "magnetic ordering temperature, exchange couplings and magnons", "method": {"name": "r²SCAN+U (U = 3 eV on Cu) fit to collinear orders' energies, with a classical Monte Carlo", "program": "The DFT code and UppASD 6.0.2", "known_error": "Our tests had too few crystals with such spins to give its error."}, "notes": ["The couplings are from the energies of collinear orders, with the relaxed crystal held. 14 runs were made, in cells of up to 40 atoms. The k-meshes have 24 to 48 points.", "The magnons are from linear spin-wave theory without anisotropy.", "Without a U, this fit gave KCuF₃ five times its measured temperature, so with spins on Cu its temperatures may be far too high.", "The Curie–Weiss temperature is much rougher than an ordering temperature, and can have the wrong sign where couplings compete.", "A coupling's neighbours are the number of such pairs that an atom of its first site has, on average.", "With the same couplings, quantum spins S would have mean-field and Curie–Weiss temperatures (S + 1)/S times as large as these classical ones.", "With a U the couplings and magnons may still be too strong. Classical spins order too low, which can hide that in the temperature.", "The remaining notes are on the crystal's structure and ground state.", "In our tests on ten oxides and oxychlorides of divalent Cu, the gap in r²SCAN with a U missed measured ones by 0.4 eV on average, and was from 1.0 too narrow to 0.4 too wide.", "r²SCAN+U can choose the wrong magnetic order, or give one to a crystal that really has none."], "values": {"neel_temperature_K": 5.9, "mean_field_temperature_K": 12, "curie_weiss_temperature_K": -6.7, "model_keeps_the_order": true, "magnon_bandwidth_meV": 6.9, "fastest_magnon_speed_km_per_s": 3.6, "slowest_magnon_speed_km_per_s": 1.0, "mean_spins_with_what_they_induce_μB": {"Cu": 1.0}, "chief_couplings": [{"pair": "Cu–Cu", "distance_Å": 3.09, "neighbours": 2, "spins": "parallel", "J_meV": 0.27}, {"pair": "Cu–Cu", "distance_Å": 5.1, "neighbours": 2, "spins": "parallel", "J_meV": 0.04}, {"pair": "Cu–Cu", "distance_Å": 5.69, "neighbours": 2, "spins": "opposed", "J_meV": -1.21}, {"pair": "Cu–Cu", "distance_Å": 6.66, "neighbours": 4, "spins": "opposed", "J_meV": 0.01}]}, "structure": {"cell": {"a": 9.659, "b": 9.165, "c": 5.101, "beta": 102.78}, "sites": [["Cu", "4e", 0, 0.0954, 0.25], ["Mg", "4e", 0, 0.7315, 0.25], ["Ge", "8f", 0.2003, 0.4062, 0.3028], ["O", "8f", 0.1135, 0.0959, 0.6181], ["O", "8f", 0.1194, 0.2619, 0.1209], ["O", "8f", 0.1415, 0.4314, 0.6101]], "relaxed_in": "r²SCAN+U (U = 3 eV on Cu)", "starting_structure": "a calculated one from the Alexandria database"}, "ground_state": {"method": "r²SCAN+U", "program": "dft", "energy_above_hull_meV_per_atom": 36, "magnetic_order": "antiferromagnetic"}, "notes_on_the_results": {"notes": ["They are fitted to E = −Σ J e·e over pairs of unit vectors, so a positive J favours parallel spins. There are 5 couplings, out to 6.7 Å, which take in those of longer bonds. Of the couplings, 1 is too small to tell from none, and taken as none. The fit misses the energies by 0.01 meV per spin, where those energies span 3.0 meV per spin.", "All of one atom's couplings add up to: Cu +2.98 meV. In such a sum each counts as positive where it favours this order. In the model, parallel spins lie 2.4 meV per spin above this order, with the structure held.", "In the model this order is stable against every small turn, so no spiral, canting or other order lies lower."]}, "run_times": {"this_property": ["r²SCAN+U single point, 12 runs (40 atoms, 24 k-points, spin-polarised): 12 to 24 s each on 16 vCPUs (AMD EPYC), summing to 3.5 min.", "r²SCAN+U single point, 2 runs (20 atoms, 48 k-points, spin-polarised): 22 to 31 s each on 4 vCPUs (AMD EPYC).", "UppASD, classical Heisenberg Monte Carlo temperature scan with the model's ground state and spin waves (4 spins and 20 couplings per cell, supercells of some thousands of spins): 16 s on 16 vCPUs (Intel Xeon).", "Together these used 63 vCPU-minutes."]}}